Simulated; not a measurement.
{"formula": "PdHg4", "space_group": "Im-3m", "property": "electric field gradients and quadrupole couplings", "method": {"name": "r²SCAN", "program": "dft", "known_error": "These runs use's own PAW data, which differ from the ground state's."}, "notes": ["The gradients are for atoms at rest. Vzz is the tensor's principal value of largest size. A coupling is the size of eQVzz/h, for the isotope's tabulated quadrupole moment Q (Stone, IAEA, INDC(NDS)-0833, 2021).", "Spin–orbit coupling is left out, which can move the gradients at and beside Hg. In our tests it moved some heavy elements' by next to nothing, and Bi's in Bi₂Se₃ by over half.", "We haven't compared a gradient at Hg with measurement, so the known error doesn't cover it."], "values": {"sites": {"Pd": {"Vzz_1e21_V_per_m2": 0.0}, "Hg": {"Vzz_1e21_V_per_m2": -44.4, "asymmetry": 0.0, "Vzz_axis": "along ⟨111⟩ (towards a neighbouring Pd)", "isotope": "201Hg", "quadrupole_coupling_size_MHz": 415, "highest_NQR_line_MHz": 208}}}, "structure": {"cell": {"a": 6.282}, "sites": [["Pd", "2a", 0, 0, 0], ["Hg", "8c", 0.25, 0.25, 0.25]], "relaxed_in": "r²SCAN", "starting_structure": "a calculated one, made by putting other elements into a structure from the Materials Project or the Crystallography Open Database and relaxing it with the learned potential PET-OMat"}, "ground_state": {"method": "r²SCAN", "program": "dft", "energy_above_hull_meV_per_atom": 0, "magnetic_order": "none"}, "notes_on_the_results": {"notes": ["Among the atoms of Hg, Vzz lies along 4 different directions."]}, "run_times": {"this_property": ["r²SCAN single point with electric field gradients (5 atoms, 15×15×15 k-mesh): 17 s on 4 vCPUs (Intel Xeon).", "r²SCAN single point with electric field gradients on a coarser k-mesh as a check (5 atoms, 12×12×12 k-mesh): 24 s on 4 vCPUs (Intel Xeon).", "Together these used 2.7 vCPU-minutes."]}}